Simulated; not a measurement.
{"property": "adsorption energy", "adsorbate": "ZrCl4", "adsorbate_name": "zirconium tetrachloride", "adsorbate_formula": "Cl4Zr", "surface": "Ir(111), with a quarter layer of O in fcc hollows (2×2)", "series": ["Adsorption of compounds of Zr on Ir(111), with a quarter layer of O in fcc hollows (2×2), changing the ligands", "Adsorption of the compounds MCl4 on Ir(111), with a quarter layer of O in fcc hollows (2×2), changing the central atom M", "Adsorption of ZrCl4 on metals with adsorbed O, changing the metal, with its usual cover of O"], "definition": "The energy of the slab with one adsorbate, less those of the relaxed clean slab and the free adsorbate, so that a negative one means binding. It has no zero-point, thermal or spin–orbit term.", "method": "Plane-wave PAW DFT, with a dipole correction and Gaussian smearing of 0.2 eV, extrapolated to none. r²SCAN+rVV10 relaxed the slabs at a cutoff of 570 eV with a shifted 2×2 mesh, and their energies are single points with a shifted 3×3 mesh. rev-vdW-DF2 and vdW-DF2 each relaxed the lowest structure and its references again, with no search of its own (so a looser form may be lower in it) and with the slab scaled to its own lattice, at 510 eV (570 for vdW-DF2). The free adsorbate is in a box, at Γ with 0.01 eV of smearing. The DFT code's cutoffs are the middle of a smooth edge, and its single points have its search for lower electronic states. The slab's runs have no spin.", "slab": "The slab was cut from the bulk crystal, with 4 atomic layers. The lowest 2 are held at the bulk's places. Its cell has 64 Ir and 4 O, and one adsorbate on one side, which is 0.98 per nm².", "search": "The learned potential PET-MAD with D3 and another learned potential proposed poses from 208 starts and 48 further moves. DFT took a few steps in 10 trials, and went on to relax 2. The search was for the whole molecule, and didn't look for its reactions, whose products may lie much lower. Starts were put in contact, so a barrier may lie between the gas and a structure here.", "known_errors": "This sort of face wasn't checked against measurements. On others r²SCAN+rVV10 mostly bound small adsorbates too strongly, with mean errors of 23% for atoms, radicals and CO on bare metals, 31% for other molecules there and 41% on bare conducting compounds. Against the RPA on its own structures, on Cu, Ru, Mo and TiN, r²SCAN+rVV10 bound molecules more strongly by 0.42 eV on average (44%, in 38 cases), and atoms and radicals by 0.45 eV (12%, in 17). rev-vdW-DF2 did so by 21% and 13%. In 70 random cases, two searches that were at least as thorough as this one differed by over 0.05 eV in five (by up to 1.2 eV, or about 50%), and in a sixth only one of them found a minimum with the molecule whole. So a lower structure is missed in a few per cent or more. In 25 cases, 1.3 to 2 times the area moved the energy by 0.02 eV on average (1%), and 0.19 at most. On ten metallic faces two more held layers moved CO's and O's energies by 0.06 eV on average (2%), and by 0.13 at most. ", "adsorption_energy_eV": {"r²SCAN+rVV10": -2.55, "rev-vdW-DF2": -2.1, "vdW-DF2": -1.32}, "agreement": "The 3 functionals agree on the sign. They span 1.23 eV, or 48% of r²SCAN+rVV10's value.", "log10_of_the_desorption_rate_per_s": {"about": "Only an estimate, which takes the binding energy for the barrier. Its prefactor of 1e16 per second is assumed, and could be off by two or three powers of ten. Each 0.1 eV of error in the energy is about another, and r²SCAN+rVV10 mostly binds too strongly, so the true rate is probably higher, and may lie outside the range. A reaction may come first.", "150 °C": {"r²SCAN+rVV10": -14, "range_over_the_functionals": [-14, 0]}, "300 °C": {"r²SCAN+rVV10": -6, "range_over_the_functionals": [-6, 4]}}, "in_r²SCAN+rVV10": {"geometry": {"about": "A bond here is a distance within 0.4 Å of the sum of two covalent radii, or 0.3 Å with H.", "binding": "Its Zr is bonded to 1 Ir and 1 O of the surface; 2 of its Cl are each bonded to 1 Ir of the surface.", "bonds_to_the_surface": {"adsorbate Zr (which had bonds to 4 Cl) to surface Ir (which had 1 O among its neighbours)": {"ang": [2.8], "bond_index_ICOBI": [0.33]}, "adsorbate Zr (which had bonds to 4 Cl) to surface O (which had bonds to 3 Ir)": {"ang": [2.15], "bond_index_ICOBI": [0.49]}, "adsorbate Cl (which had bonds to 1 Zr) to surface Ir": {"ang": [2.42, 2.42], "bond_index_ICOBI": [0.33, 0.33]}}, "height_of_its_lowest_Cl_over_the_outermost_O_ang": 1.19, "its_most_changed_bonds_free_and_adsorbed_ang": {"Zr–Cl": [[2.323, 2.569], [2.323, 2.569], [2.324, 2.356], [2.323, 2.334]]}, "largest_move_in_the_slab_but_for_H_ang": {"O": 0.11}, "shortest_distance_to_its_periodic_images_ang": 5.75}, "parts_of_the_energy_eV": {"straining_the_slab": 0.31, "straining_the_adsorbate": 1.5, "between_its_periodic_images_without_the_slab": 0.0, "joining_the_two_in_those_shapes": -4.36}, "rVV10's_term_within_the_whole_eV": -0.8, "bader_charges_e": {"net_on_the_adsorbate's_atoms": 0.17, "at_its_closest_bonds_before_and_after": {"surface Ir (which had 1 O among its neighbours)": [0.23, -0.05], "adsorbate Zr (which had bonds to 4 Cl)": [2.35, 2.37], "surface O (which had bonds to 3 Ir)": [-0.83, -1.02], "adsorbate Cl (which had bonds to 1 Zr)": [-0.59, -0.52]}}, "dipole_of_the_free_adsorbate_debye": 0.01, "work_function_clean_and_covered_eV": [5.76, 6.04], "d_band_centre_of_the_clean_site_from_the_fermi_level_eV": {"Ir": -2.51}, "vibrations": {"about": "Harmonic and unscaled. The slab is fixed but for atoms bonded to the adsorbate (unless 6.5 or more times as heavy as their partner), so some modes are partly the slab's. The zero-point change is with all of it fixed. The adsorbed list has only modes with over 12% of their kinetic energy on the adsorbate, so it may lack the Zr–O stretching against the surface, in which mostly the slab's lighter atom moves. Modes against the surface are rough, and those under 100 cm⁻¹ aren't listed.", "free_per_cm": [425, 423, 422, 373, 105, 104, 104], "adsorbed_per_cm": [392, 365, 261, 248, 235, 227, 163, 152, 119, 115, 114, 109], "change_of_zero_point_energy_on_adsorption_eV": 0.02}, "other_relaxed_structures": [{"binding": "Its Zr is bonded to 3 Ir of the surface; 3 of its Cl are each bonded to 1 Ir of the surface.", "closest_bonds": ["adsorbate Zr (which had bonds to 4 Cl) to surface Ir (which had 1 O among its neighbours), 2.83 Å", "adsorbate Zr (which had bonds to 4 Cl) to surface Ir (which had 1 O among its neighbours), 2.83 Å"], "energy_from_the_same_zero_eV": -2.38}], "structure": {"about": "In Å, from the slab's nearest atom, with z along the outward normal.", "cell_ang": [[10.844, 0.0, 0.0], [-5.422, 9.391, 0.0], [0.0, 0.0, 29.0]], "adsorbate": ["Zr -1.38 0.80 1.45", "Cl -0.02 2.95 1.12", "Cl -2.57 -1.46 1.12", "Cl -0.21 0.12 3.34", "Cl -3.33 1.92 2.15"], "nearest_atoms_of_the_slab": ["O 0.00 0.00 0.00", "Ir 0.01 3.11 -1.30", "Ir -2.68 -1.56 -1.30", "Ir -1.42 0.82 -1.35", "O -2.70 4.70 -0.09", "O -5.42 -0.01 -0.09", "O -2.71 -4.70 -0.09", "Ir 1.44 0.79 -1.35", "Ir 0.04 -1.64 -1.35", "Ir -2.73 3.08 -1.31", "Ir -4.04 0.83 -1.31", "Ir 2.74 3.07 -1.31", "Ir -1.29 -3.91 -1.31", "Ir -5.42 -1.64 -1.30", "Ir -1.29 5.51 -1.30", "Ir -4.11 -3.88 -1.31"]}}, "as_the_other_functionals_relaxed_it": {"rev-vdW-DF2": {"lattice_longer_by_percent": 0.6, "bond_from_its_Zr_to_Ir_ang": 2.83}, "vdW-DF2": {"lattice_longer_by_percent": 4.0, "binding": "Its Zr is bonded to 1 O of the surface; 2 of its Cl are each bonded to 1 Ir of the surface.", "bond_from_its_Zr_to_O_ang": 2.16}}, "orbital_levels_from_the_vacuum_eV": {"about": "An empty level within 1.2 eV of the vacuum is left out.", "r²SCAN+rVV10": {"free_adsorbate": {"highest_filled": -8.67, "lowest_empty": -3.37}}}, "runs_below": "They are those on the slab with its adsorbate, and any that ran out of memory. The references' had like inputs, and are left out with their warnings. The first steps were stopped after six on purpose, which the DFT code can call a failure.", "run_times": ["relaxations with a learned potential, and not DFT (73 atoms): 14 s on one shared H100.", "search for poses with the learned potential PET-MAD-S 1.6.0 and D3 (73 atoms): 810 s on 16 vCPUs (Intel Xeon).", "r²SCAN+rVV10 first steps from several poses in the DFT code, 3 runs (73 atoms): 404 to 2,407 s each on 8 vCPUs (AMD EPYC, Intel Xeon).", "r²SCAN+rVV10 forces at displaced structures, for vibrations, in the DFT code (73 atoms): 4,535 s on 8 vCPUs (AMD EPYC).", "run in the DFT code that needed more memory: 484 s on 8 vCPUs (AMD EPYC).", "r²SCAN+rVV10 single point (73 atoms): 1,281 s on 16 vCPUs (Intel Xeon).", "r²SCAN+rVV10 single point (73 atoms): 881 s on 8 vCPUs (Intel Xeon).", "rev-vdW-DF2 relaxation (73 atoms): 191 s on 8 vCPUs (AMD EPYC).", "rev-vdW-DF2 single point (73 atoms): 111 s on 8 vCPUs (AMD EPYC).", "vdW-DF2 relaxation (73 atoms): 259 s on 8 vCPUs (AMD EPYC).", "vdW-DF2 single point (73 atoms): 147 s on 16 vCPUs (Intel Xeon)."]}